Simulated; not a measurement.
{"formula": "Cu6AlO8Cl", "space_group": "R-3m", "property": "relaxed structure and formation energy", "method": {"name": "r²SCAN", "program": "dft", "known_error": "On oxides and halides in our tests, it missed measured formation enthalpies by 0.07 eV per atom and volumes by 1% on average. Its competing phases and elements may have used any of our builds. Put on one zero, their energies agreed within 0.13 meV per atom in nine of ten, but about one magnetic run in fifty ended in another state."}, "notes": ["A learned potential took the relaxation's first steps, and DFT finished it. No distortion of lower symmetry was looked for, except any that an order of spins or orbitals brings, so the crystal may be unstable against one.", "The hull is built from a list of measured and predicted phases of these elements, in the same method. Most of those were relaxed by a learned potential and then loosely by DFT, which in a few left the potential's cell as it was.", "In our tests the cohesive energies of 22 transition metals missed by 0.4 eV per atom on average, and a compound carries its elements' errors in proportion.", "A label such as Cu1 counts that element's sites, in the structure's order.", "The formation energy is relative to fcc Cu, fcc Al, Cl₂ molecules and O₂ molecules.", "Our list of phases has no other structure of this formula, so none was compared.", "Without a U, r²SCAN can turn an insulating oxide or halide with moments into a metal.", "r²SCAN can give a metal moments that are too large, or that the real one lacks, and can choose the wrong order."], "caution": "Some of these results are doubtful; see the notes after them.", "structure": {"cell": {"a": 6.163, "c": 16.261}, "sites": [["Cu", "9d", 0.5, 0, 0.5], ["Cu", "9e", 0.5, 0, 0], ["Al", "3a", 0, 0, 0], ["Cl", "3b", 0, 0, 0.5], ["O", "6c", 0, 0, 0.153], ["O", "18h", 0.1618, 0.8382, 0.7177]], "relaxed_in": "r²SCAN", "before_relaxation": {"source": "a calculated one, made by putting other elements into a structure from the Materials Project or the Crystallography Open Database and relaxing it with the learned potential PET-OMat", "space_group": "Fm-3m", "cell": {"a": 9.021}, "sites": [["Cu", "24d", 0, 0.25, 0.25], ["Al", "4a", 0, 0, 0], ["Cl", "4b", 0.5, 0.5, 0.5], ["O", "32f", 0.1366, 0.1366, 0.1366]]}}, "values": {"formation_energy_eV_per_atom": -1.115, "energy_above_hull_meV_per_atom": 27, "cohesive_energy_eV_per_atom": 4.3, "band_gap_eV": 0.0, "states_at_fermi_level_per_eV_per_atom": 0.1, "unenhanced_sommerfeld_coefficient_mJ_per_K2_per_mol_of_atoms": 0.23, "density_g_per_cm3": 5.32, "volume_Å3_per_atom": 11.14, "magnetic_order": "ferromagnetic", "kind_of_order_is_decided_in_this_method": false, "net_moment_μB_per_formula_unit": 3.97, "dimensions_of_bonding": 3, "is_polar": false, "nearest_neighbours_Å": {"Cu–O": 1.79, "Al–O": 2.01, "Cu–Cl": 3.08}, "neighbours": {"Cu1": "4 O (2 at 1.79 and 2 at 1.88 Å), 4 Cu at 3.08 Å and 2 Cl at 3.08 Å [CuO₄ square, angles 84 to 96°]", "Cu2": "4 O at 1.94 Å, 8 Cu (4 at 3.08 and 4 at 3.24 Å), 2 Al at 3.08 Å and 2 Cl at 3.24 Å", "Al": "8 O (6 at 2.01 and 2 at 2.49 Å) [distorted AlO₈ cube]", "Cl": "12 Cu (6 at 3.08 and 6 at 3.24 Å)", "O1": "3 Cu at 1.79 Å and 1 Al at 2.49 Å", "O2": "3 Cu (1 at 1.88 and 2 at 1.94 Å) and 1 Al at 2.01 Å"}, "lowest_mixture_of_other_formulas": [{"formula": "Cu7O8Cl", "space_group": "Fm-3m", "share_of_atoms": 0.667, "formation_energy_eV_per_atom": -0.733, "structure_is_by_analogy": true}, {"formula": "Al2O3", "space_group": "R-3c", "share_of_atoms": 0.156, "formation_energy_eV_per_atom": -3.308, "structure_is_from": "the Materials Project"}, {"formula": "CuO", "space_group": "C2/c", "share_of_atoms": 0.146, "formation_energy_eV_per_atom": -0.771, "structure_is_from": "the Materials Project"}, {"formula": "CuCl2", "space_group": "C2/m", "share_of_atoms": 0.031, "formation_energy_eV_per_atom": -0.755, "structure_is_from": "the Materials Project"}], "energy_above_that_mixture_meV_per_atom": 27}, "notes_on_the_results": {"notes": ["The states at the Fermi level are averaged over about 0.1 eV. Its bands overlap so little that this average may be what gives it most of them, so they and the Sommerfeld coefficient are only rough.", "The crystal's relaxation began in space group Fm-3m with 16 atoms in the primitive cell, and didn't keep that symmetry.", "Through its 2 Cl and 4 O, each Cu shares edges with 8 Cu and 2 Al, and corners with 14 Cu (Cu–Cl–Cu 90 to 180°). Through its 8 O, Al shares edges with 12 Cu.", "The magnetic order is undecided, since the lowest states are too close to rank with confidence.", "It has no gap, as the valence and conduction bands overlap, by at least 0.16 eV."]}, "run_times": {"relaxation_and_ground_state": ["The learned potential PET-MAD, first guess at the structure, which DFT may not use (16 atoms): 11 s on 4 vCPUs (AMD EPYC).", "r²SCAN single point, 7 runs (16 atoms): from 7 s (128 k-points, spin-polarised, light settings) to 22 s (5×5×5 k-mesh, spin-polarised, light settings) on 4 vCPUs, summing to 86 s.", "r²SCAN single point, 14 runs (spin-polarised): from 8 s (16 atoms, 5×5×5 k-mesh, light settings) to 26 s (32 atoms, 64 k-points, light settings) on 16 vCPUs, summing to 3.0 min.", "r²SCAN relaxation, 13 runs (spin-polarised): from 6 s (16 atoms, 6×6×6 k-mesh, 5 steps) to 72 s (32 atoms, 256 k-points, 5 steps) on 16 vCPUs (AMD EPYC), summing to 7.2 min.", "r²SCAN single point with band energies, 5 runs (16 atoms, 8×8×8 k-mesh, spin-polarised): from 15 s (bands at 15 k-points) to 57 s (bands at 506 k-points) on 16 vCPUs, summing to 2.6 min.", "Together these used 3.5 vCPU-hours."]}}